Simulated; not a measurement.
{"formula": "AlF3", "space_group": "P4/mbm", "property": "Seebeck coefficient against doping and temperature", "of": {"carriers": "electrons"}, "method": {"name": "Boltzmann equation at a constant relaxation time, on HSE06's bands with spin–orbit coupling, as our own script fitted them to its levels and r²SCAN's", "program": "The DFT code and BoltzTraP2 26.3.1", "known_error": "In our only tests with gaps over 1 eV in r²SCAN, on three oxides and TiCoSb, whose gaps reach 2.2 eV, it fell short of all 14 measured coefficients, typically by a third. Our checks add no k-points between the lines that a note describes, so a value can occasionally be off by several times what they show, above all where many bands cross near an edge, as in a supercell."}, "notes": ["Each mass is that of one parabolic band with as many electrons and the same conductivity or Seebeck coefficient.", "The values without an axis are for grains of all orientations side by side.", "While one sign of carrier conducts, the coefficient depends on how the relaxation time changes with energy, and not on its length. The second set of values has scattering in proportion to the density of states, which in doped crystals missed measurements by more, nearly always falling short, and sometimes had the wrong sign.", "The highest power factor is sought among the dopings of 10¹⁷ to 10²¹ per cm³ that give the coefficient the carriers' own sign, and leave the Fermi level within 0.5 eV of the gap.", "Doping only moves the Fermi level in the static crystal's bands, which is crude at 10²¹ per cm³. Phonon drag and polarons are left out, and whether the crystal can be so doped or so heated isn't calculated.", "The remaining notes are on the crystal's structure and ground state.", "The gap of a halide in r²SCAN is typically 25 to 35% too narrow, by our tests."], "structure": {"cell": {"a": 11.488, "c": 3.597}, "sites": [["Al", "2c", 0, 0.5, 0.5], ["Al", "8j", 0.0759, 0.208, 0.5], ["F", "2d", 0, 0.5, 0], ["F", "4h", 0.2845, 0.7845, 0.5], ["F", "8i", 0.0773, 0.2085, 0], ["F", "8j", 0.0002, 0.3446, 0.5], ["F", "8j", 0.0671, 0.8588, 0.5]], "relaxed_in": "r²SCAN", "starting_structure": "a calculated one from the Materials Project"}, "values": {"net_doping_per_cm3": [1e+18, 1e+19, 1e+20, 1e+21], "seebeck_coefficient_microvolt_per_K": {"300 K": [-423, -231, -76, null], "600 K": [-511, -315, -135, null], "900 K": [-564, -366, -180, null]}, "seebeck_coefficient_with_scattering_by_density_of_states_microvolt_per_K": {"300 K": [-381, -192, null, null], "600 K": [-468, -272, -101, null], "900 K": [-518, -322, -140, null]}, "seebeck_coefficient_by_axis_microvolt_per_K": {"a": {"300 K": [-422, -230, -77, null], "600 K": [-511, -315, -136, null], "900 K": [-564, -367, -180, null]}, "c": {"300 K": [-426, -233, -75, null], "600 K": [-511, -314, -134, null], "900 K": [-563, -366, -179, null]}}, "conductivity_over_relaxation_time_1e18_per_ohm_m_s": {"300 K": [0.049, 0.49, 4.9, null], "600 K": [0.049, 0.49, 4.8, null], "900 K": [0.048, 0.48, 4.8, null]}, "conductivity_over_relaxation_time_by_axis_1e18_per_ohm_m_s": {"a": {"300 K": [0.049, 0.49, 4.9, null], "600 K": [0.049, 0.49, 4.8, null], "900 K": [0.048, 0.48, 4.8, null]}, "c": {"300 K": [0.05, 0.5, 5.0, null], "600 K": [0.05, 0.5, 4.9, null], "900 K": [0.049, 0.49, 4.9, null]}}, "fermi_level_above_the_conduction_band_bottom_eV": {"300 K": [-0.06, 0.01, 0.14, null], "600 K": [-0.17, -0.05, 0.12, null], "900 K": [-0.31, -0.13, 0.09, null]}, "conductivity_mass_in_electron_masses": {"300 K": [0.57, 0.57, 0.57, null], "600 K": [0.58, 0.58, 0.58, null], "900 K": [0.58, 0.58, 0.59, null]}, "seebeck_mass_in_electron_masses": {"300 K": [0.58, 0.58, 0.57, null], "600 K": [0.57, 0.57, 0.57, null], "900 K": [0.57, 0.57, 0.58, null]}, "highest_power_factor_over_relaxation_time_1e10_W_per_m_K2_s": {"300 K": 3.2, "600 K": 8.9, "900 K": null}, "doping_at_that_power_factor_per_cm3": {"300 K": 4e+19, "600 K": 1e+20, "900 K": null}, "seebeck_coefficient_at_that_power_factor_microvolt_per_K": {"300 K": -133, "600 K": -133, "900 K": null}, "gap_of_these_bands_eV": 10.09}, "ground_state": {"method": "r²SCAN", "program": "dft", "energy_above_hull_meV_per_atom": 15, "magnetic_order": "none"}, "notes_on_the_results": {"notes": ["The bands are r²SCAN's, corrected by a fit to HSE06's own levels at 36 k-points. Near the edges the fit misses a point that is left out of it by about 1 meV, on average.", "The bands have a gap of 10.09 eV, against a gap of 8.67 eV in r²SCAN with spin–orbit coupling.", "Within 0.3 eV of their bottom, the conduction bands have minima at Γ (one valley).", "The sums count the calculated bands' states within 1.2 eV of the band edges, with BoltzTraP2's limit on the Fermi function's argument (fd._FD_XMAX) set to 60. For the second set, our script finds the mean squared velocity at each energy in bins of 0.005 meV, on up to eight randomly shifted k-meshes.", "BoltzTraP2 interpolated the bands from 188 k-points that symmetry leaves distinct, and misses further points near the edges by about 3 meV. The crystal's lattice planes lie up to 11.5 Å apart, so each k-point near a band edge was put on a line of 12 across the zone, at right angles to those planes. As a check, the sums were repeated with lines of half as many, with other random shifts. That changes the given tables of Seebeck coefficients and conductivities by 4% or less, with a coefficient's size taken as at least 86 μV/K and at most 500. Any that it changes by over 5%, or doesn't give, is null, as is an axis's coefficient wherever its conductivity is. So is any mass or power factor that rests on one, or itself changes by over 10%, or whose best doping isn't settled.", "A Seebeck coefficient is also null where the Fermi level would lie over 0.5 eV beyond the gap, which wasn't calculated.", "The remaining notes are on the crystal's structure and ground state.", "The crystal lies 15 meV per atom above another structure of this formula, a measured one (COD 1000467) in space group R-3c."]}, "run_times": {"this_property": ["r²SCAN+SOC single point with band energies, 5 runs (40 atoms, 20 k-points): from 20 s (bands at 12 k-points) to 50 s (bands at 36 k-points) on 16 vCPUs (AMD EPYC), summing to 2.9 min.", "Gaussian-process model of a hybrid's correction to the bands, 3 runs: 1 to 2 s each on 4 vCPUs (AMD EPYC), summing to 4 s.", "HSE06+SOC single point with band energies, 5 runs (40 atoms, 10 k-points, bands at 6 k-points, light settings): 82 to 95 s each on 32 vCPUs (AMD EPYC), summing to 7.5 min.", "r²SCAN+SOC single point with band energies, 2 runs (40 atoms, 20 k-points): 74 s (bands at 65 k-points) and 5.6 min (bands at 64 k-points) on 16 vCPUs (Intel Xeon).", "BoltzTraP2, band interpolation and Boltzmann transport, 2 runs (40 atoms, 40 bands): 64 s (188 irreducible k-points) and 64 s (101 irreducible k-points) on 4 vCPUs (Intel Xeon).", "BoltzTraP2, band interpolation and search for valleys (40 atoms, 40 bands, 65 irreducible k-points): 3 s on 4 vCPUs (Intel Xeon).", "Together these used 6.8 vCPU-hours."]}}